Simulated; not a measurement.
{"material": "amorphous Hf₀.₈Si₀.₂O₂ on SiGe", "family": "amorphous insulators on silicon, germanium and other cubic channels", "design": {"channel": "SiGe", "host": "Hf", "guest": "Si", "share": 0.2, "nitrogen": 0}, "what": "one cell of amorphous Hf₀.₈Si₀.₂O₂", "formula": "Hf28O70Si7", "method": "Quenched from the melt with the learned potential PET-MAD, which also gave the vibrations, and relaxed with its cell in r²SCAN (our DFT code). The gap with vibrations is from one snapshot, so its difference from the gap at rest is noisy. A gap is at Γ. It passes over one filled level for every 20 anions, and up to as many empty ones that are spread over fewer than ten atoms. The optical permittivity is from r²SCAN in VASP.", "check_against_measurements": {"summary": "This method failed its check, against internal photoemission from one group on 12 channels and photoemission from seven groups on silicon. Between channels, a change in the insulator's conduction edge over the channel's valence edge was 0.68 eV off (root mean square), where 0.5 was allowed and predicting no change gives 0.70. A change of insulator was 0.69 eV off for electrons, against 0.64, and 0.87 for holes, against 0.92. Without silica, both were about twice as far off as predicting no change. Against internal photoemission, the conduction edges of insulators other than silica lay 0.5 eV too low on silicon, on average, and 0.5 eV too high on germanium. Barriers for holes were 0.7 eV too high on average, and Al₂O₃'s and HfO₂'s on silicon 0.9 to 2.3 eV too high. Nine of the alloy channels weren't compared, SiGe among them. The channel's gap, which the barrier for electrons subtracts, is unchecked, as are the density, the permittivity and the bonds.", "properties": {}}, "caveats": ["By our own rule, a cell is partly crystallised if its cations' strongest Bragg peak is over half a perfect crystal's. Glassy ones have 0.15 to 0.4 of it, and some lie between.", "The hybrid's gaps of these glasses can miss those of real films by about 2 eV either way. Silica's is 9.9 eV against a measured 8.9 (Afanas'ev and Stesmans, 2000)."], "quench_ps": 13.8, "partly_crystallised": false, "density_g_cm3": 6.947, "optical_permittivity_zz": 3.291, "gap_ev": {"r2scan": 4.619, "hse06": 5.757, "dielectric_dependent_pbe0": 7.048, "dielectric_dependent_pbe0_with_vibrations": 6.89}, "cations": {"Hf": {"anions_around": 6.107, "median_bond_angstrom": 2.1}, "Si": {"anions_around": 4.0, "median_bond_angstrom": 1.634}}, "largest_force_left_ev_angstrom": 0.066, "structure_from_learned_potential": {"lattice_angstrom": [[11.527, 0.0, 0.0], [0.0, 11.527, 0.0], [0.0, 0.0, 11.527]], "sites_fractional": [["Hf", 0.0166, 0.8173, 0.2953], ["O", 0.2844, 0.2463, 0.9148], ["O", 0.4124, 0.7406, 0.727], ["Hf", 0.838, 0.5115, 0.6904], ["O", 0.7824, 0.0839, 0.1187], ["O", 0.53, 0.1091, 0.3782], ["O", 0.2724, 0.0129, 0.2526], ["O", 0.1198, 0.8805, 0.8734], ["O", 0.8072, 0.5987, 0.0666], ["O", 0.2183, 0.6194, 0.168], ["O", 0.7068, 0.9807, 0.2879], ["O", 0.4947, 0.9684, 0.1903], ["O", 0.8586, 0.2872, 0.4806], ["O", 0.2669, 0.6138, 0.565], ["Si", 0.1997, 0.5881, 0.3056], ["Hf", 0.4811, 0.7959, 0.5645], ["Si", 0.5127, 0.454, 0.9366], ["O", 0.1699, 0.7244, 0.3519], ["Hf", 0.9954, 0.2781, 0.5818], ["Hf", 0.7111, 0.3451, 0.4199], ["O", 0.7126, 0.2009, 0.7851], ["Hf", 0.5768, 0.3026, 0.6993], ["Hf", 0.1714, 0.7876, 0.5274], ["O", 0.5181, 0.384, 0.4138], ["O", 0.8513, 0.8055, 0.6842], ["O", 0.4274, 0.3926, 0.6525], ["O", 0.327, 0.1229, 0.492], ["Hf", 0.2825, 0.7953, 0.8269], ["O", 0.4261, 0.1888, 0.7088], ["O", 0.9774, 0.4589, 0.5706], ["O", 0.8868, 0.1447, 0.894], ["O", 0.6858, 0.9621, 0.8745], ["Hf", 0.7239, 0.8067, 0.814], ["Hf", 0.5848, 0.8345, 0.2893], ["O", 0.2538, 0.7008, 0.9636], ["Si", 0.229, 0.737, 0.095], ["O", 0.9066, 0.8451, 0.4318], ["O", 0.3436, 0.0648, 0.0407], ["O", 0.517, 0.3222, 0.8746], ["Hf", 0.2198, 0.0791, 0.904], ["Hf", 0.0088, 0.9103, 0.0097], ["O", 0.9244, 0.673, 0.2846], ["Hf", 0.0041, 0.782, 0.7565], ["Hf", 0.1969, 0.0991, 0.3818], ["Hf", 0.608, 0.1227, 0.2125], ["Si", 0.8354, 0.012, 0.2326], ["O", 0.1029, 0.806, 0.1184], ["Hf", 0.4795, 0.5642, 0.3819], ["O", 0.584, 0.1618, 0.0338], ["O", 0.2069, 0.1381, 0.7356], ["Si", 0.8571, 0.2025, 0.7694], ["Hf", 0.398, 0.5637, 0.687], ["Hf", 0.955, 0.0016, 0.511], ["Hf", 0.2881, 0.3083, 0.7387], ["O", 0.7812, 0.9873, 0.5469], ["O", 0.9134, 0.9076, 0.1706], ["O", 0.6437, 0.4839, 0.9746], ["O", 0.8155, 0.6182, 0.5547], ["O", 0.0853, 0.0608, 0.0077], ["O", 0.9036, 0.3337, 0.7401], ["O", 0.0664, 0.1439, 0.4915], ["O", 0.4703, 0.546, 0.8438], ["O", 0.3189, 0.8812, 0.5653], ["O", 0.7979, 0.4842, 0.3527], ["O", 0.7835, 0.6006, 0.8283], ["O", 0.6357, 0.785, 0.6616], ["O", 0.3198, 0.5271, 0.3409], ["O", 0.6609, 0.7607, 0.1642], ["Hf", 0.1267, 0.5391, 0.6471], ["O", 0.9189, 0.0589, 0.3326], ["O", 0.0548, 0.8969, 0.6218], ["O", 0.6023, 0.8825, 0.4645], ["O", 0.0909, 0.5102, 0.3462], ["O", 0.8986, 0.8339, 0.8986], ["O", 0.2515, 0.2497, 0.3259], ["O", 0.4322, 0.4159, 0.0458], ["O", 0.9967, 0.6012, 0.7527], ["O", 0.6984, 0.2461, 0.2863], ["O", 0.3267, 0.8377, 0.1186], ["O", 0.9217, 0.1326, 0.6638], ["O", 0.6468, 0.7185, 0.9369], ["O", 0.456, 0.2254, 0.2022], ["O", 0.7051, 0.7209, 0.3756], ["Hf", 0.7606, 0.7917, 0.5261], ["Hf", 0.4166, 0.248, 0.3714], ["O", 0.6323, 0.2242, 0.552], ["O", 0.505, 0.6155, 0.5523], ["O", 0.5883, 0.55, 0.2549], ["O", 0.5104, 0.9877, 0.631], ["Hf", 0.4271, 0.2458, 0.0256], ["O", 0.3286, 0.964, 0.818], ["Hf", 0.6233, 0.052, 0.5193], ["Hf", 0.7431, 0.6218, 0.2283], ["Si", 0.7214, 0.6006, 0.9576], ["Hf", 0.725, 0.1039, 0.9463], ["O", 0.4557, 0.746, 0.3764], ["O", 0.1729, 0.7311, 0.7122], ["O", 0.1098, 0.929, 0.4101], ["O", 0.0444, 0.6667, 0.5333], ["Hf", 0.3461, 0.0452, 0.6528], ["O", 0.6886, 0.4264, 0.6571], ["O", 0.2524, 0.4867, 0.7654], ["Si", 0.3576, 0.9725, 0.1514], ["Hf", 0.9422, 0.5618, 0.4241], ["O", 0.1567, 0.3488, 0.6275]]}, "structure_after_r2scan": {"lattice_angstrom": [[11.532, 0.013, 0.061], [0.013, 11.416, 0.322], [0.061, 0.322, 11.475]], "sites_fractional": [["Hf", 0.0171, 0.8153, 0.2981], ["O", 0.2833, 0.2396, 0.9054], ["O", 0.4076, 0.7374, 0.7257], ["Hf", 0.8417, 0.5054, 0.7053], ["O", 0.7739, 0.0799, 0.1173], ["O", 0.5264, 0.1274, 0.3748], ["O", 0.2794, 0.0159, 0.2588], ["O", 0.1179, 0.8881, 0.8737], ["O", 0.8047, 0.581, 0.0734], ["O", 0.2116, 0.6153, 0.1756], ["O", 0.7035, 0.9962, 0.3047], ["O", 0.4969, 0.9655, 0.1944], ["O", 0.8826, 0.3384, 0.4654], ["O", 0.2681, 0.6227, 0.5686], ["Si", 0.1987, 0.5852, 0.3163], ["Hf", 0.4757, 0.8028, 0.5623], ["Si", 0.5149, 0.4469, 0.9303], ["O", 0.1715, 0.7237, 0.3538], ["Hf", 0.0028, 0.2808, 0.5839], ["Hf", 0.713, 0.3424, 0.404], ["O", 0.7145, 0.1868, 0.7875], ["Hf", 0.5822, 0.2937, 0.6958], ["Hf", 0.167, 0.787, 0.5279], ["O", 0.5327, 0.3976, 0.3906], ["O", 0.8471, 0.7881, 0.6895], ["O", 0.4347, 0.3911, 0.643], ["O", 0.3238, 0.138, 0.486], ["Hf", 0.2797, 0.7943, 0.8234], ["O", 0.4316, 0.1827, 0.706], ["O", 0.9826, 0.461, 0.596], ["O", 0.8839, 0.0984, 0.8871], ["O", 0.6656, 0.9443, 0.8761], ["Hf", 0.7169, 0.7925, 0.8181], ["Hf", 0.5908, 0.8245, 0.2873], ["O", 0.2562, 0.706, 0.9701], ["Si", 0.2242, 0.738, 0.1008], ["O", 0.9009, 0.8482, 0.4274], ["O", 0.3433, 0.0573, 0.0399], ["O", 0.5167, 0.3169, 0.8684], ["Hf", 0.221, 0.0712, 0.9], ["Hf", 0.0009, 0.9215, 0.0058], ["O", 0.9263, 0.6677, 0.2936], ["Hf", 0.9984, 0.7804, 0.7643], ["Hf", 0.1965, 0.1082, 0.3757], ["Hf", 0.6058, 0.1274, 0.2079], ["Si", 0.8324, 0.0191, 0.2387], ["O", 0.0977, 0.808, 0.1159], ["Hf", 0.4824, 0.5817, 0.3799], ["O", 0.5774, 0.1518, 0.0266], ["O", 0.2079, 0.1358, 0.7284], ["Si", 0.8586, 0.1811, 0.7695], ["Hf", 0.4033, 0.5615, 0.6839], ["Hf", 0.9524, 0.0035, 0.506], ["Hf", 0.2937, 0.3046, 0.7317], ["O", 0.7807, 0.9801, 0.5514], ["O", 0.925, 0.9259, 0.18], ["O", 0.6425, 0.4648, 0.9829], ["O", 0.8167, 0.6053, 0.5591], ["O", 0.0884, 0.0665, 0.0068], ["O", 0.9089, 0.3149, 0.7492], ["O", 0.0654, 0.1506, 0.4858], ["O", 0.4869, 0.5463, 0.8341], ["O", 0.3109, 0.8874, 0.5677], ["O", 0.7777, 0.4954, 0.3421], ["O", 0.7791, 0.5975, 0.8371], ["O", 0.6314, 0.7823, 0.6645], ["O", 0.3235, 0.5281, 0.3519], ["O", 0.7198, 0.8066, 0.1748], ["Hf", 0.1276, 0.5438, 0.657], ["O", 0.9082, 0.0774, 0.3362], ["O", 0.0465, 0.8938, 0.6215], ["O", 0.6034, 0.8799, 0.458], ["O", 0.0921, 0.5033, 0.3628], ["O", 0.8932, 0.8325, 0.9021], ["O", 0.25, 0.2586, 0.3079], ["O", 0.4223, 0.4109, 0.0323], ["O", 0.9965, 0.5972, 0.7672], ["O", 0.7057, 0.2502, 0.2715], ["O", 0.3232, 0.8329, 0.1337], ["O", 0.9166, 0.1285, 0.6526], ["O", 0.6417, 0.7047, 0.9532], ["O", 0.4558, 0.232, 0.1932], ["O", 0.7018, 0.7122, 0.3874], ["Hf", 0.7598, 0.7844, 0.5301], ["Hf", 0.413, 0.2646, 0.3581], ["O", 0.6515, 0.2247, 0.5455], ["O", 0.5094, 0.6178, 0.5501], ["O", 0.5722, 0.6372, 0.2385], ["O", 0.5098, 0.9885, 0.6129], ["Hf", 0.4215, 0.2387, 0.0174], ["O", 0.3331, 0.9604, 0.8145], ["Hf", 0.6301, 0.0497, 0.5012], ["Hf", 0.7582, 0.6432, 0.225], ["Si", 0.7168, 0.585, 0.9667], ["Hf", 0.714, 0.0809, 0.9449], ["O", 0.4436, 0.7586, 0.3864], ["O", 0.1663, 0.7283, 0.7168], ["O", 0.1046, 0.9323, 0.4057], ["O", 0.0433, 0.6624, 0.5324], ["Hf", 0.3471, 0.0466, 0.6464], ["O", 0.6917, 0.4225, 0.6819], ["O", 0.2602, 0.4792, 0.7662], ["Si", 0.3591, 0.9674, 0.1578], ["Hf", 0.9326, 0.5356, 0.4327], ["O", 0.1617, 0.3501, 0.6232]]}, "run_times": ["r²SCAN and HSE06 on the channel's crystal in our DFT code (8 atoms): 40 s on 16 vCPUs (AMD EPYC).", "melt, quench and vibrations of the glass with PET-MAD, 6 runs (105 atoms): 2,193 to 2,435 s each on 4 vCPUs (AMD EPYC).", "r²SCAN relaxation of the glass in our DFT code, 6 runs (105 atoms): 224 to 977 s each on 16 vCPUs (AMD EPYC, Intel Xeon).", "levels of the glass in our DFT code, once with HSE06 and twice with dielectric-dependent PBE0, 6 runs (105 atoms): 405 to 776 s each on 16 vCPUs (AMD EPYC, Intel Xeon).", "melt and quench of the insulator on the channel with PET-MAD, 10 runs (224 atoms): 517 to 1,326 s each on 16 vCPUs (AMD EPYC, Intel Xeon).", "r²SCAN relaxation of the stack in our DFT code, 10 runs (224 atoms): 191 to 578 s each on 16 vCPUs (AMD EPYC, Intel Xeon)."]}